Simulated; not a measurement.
{"conductor": "RhAl (CsCl type)", "grain_boundary": "asymmetric 52.2° boundary (5 -11 3)/(-5 -9 7) (Σ31)", "series": ["Asymmetric high-angle grain boundaries in RhAl (CsCl type)", "The asymmetric 52.2° boundary (5 -11 3)/(-5 -9 7) (Σ31) in cubic conductors"], "method_of_the_energies": "Plane-wave PAW DFT in our DFT code, at 0 K, without vibrations or spin–orbit coupling. The periodic cell has 248 atoms, and two boundaries about 15 Å apart, which an inversion makes alike. r²SCAN relaxed its atoms (to 0.015 eV/Å, on a coarser mesh, and without the program's test for saddles) and its third vector. The energies are single points on a mesh of 18 k-points in the whole zone, in a single layer along the normal, with a Gaussian smearing of 0.15 eV extrapolated to none, and with the search for lower electronic states on. Those in PBEsol and RPBE are on r²SCAN's structures, scaled evenly to each method's own bulk volume. The plane waves fade out smoothly around 450 eV in r²SCAN, 450 eV in PBEsol and 450 eV in RPBE. The boundary's energy is the excess over the perfect crystal, on the same k-points in the plane, so that much of their error cancels.", "method_of_the_resistance": "Landauer transmission at zero bias between two semi-infinite perfect crystals, from plane-wave PAW DFT in our DFT code, in r²SCAN, PBEsol and LAK (the meta-GGA of Lebeda, Aschebrock and Kümmel), all on one structure. The junction's potential comes from a slab of 375 atoms, with about 15 Å or more of each crystal, k-points that span 38 Å or more, a Gaussian smearing of 0.1 eV and no search for lower electronic states. Each crystal's potential comes from a bulk run of its own. The plane waves fade out smoothly around 450 eV in r²SCAN, 360 eV in PBEsol and 570 eV in LAK. The conductance per area, G, is averaged over the electrons' energies at 300 K, with the atoms at rest, and is summed over 44 inequivalent k-points in r²SCAN, on a fixed mesh of 14×6. With G₁ and G₂ the perfect crystals' ballistic conductances, the specific resistance is 1/G − (1/G₁ + 1/G₂)/2, a formula that takes the arriving electrons' directions to be randomised. 1 fΩ m² is 10⁻¹⁵ Ω m². The junction is one boundary of the periodic cell, cut midway to the next on each side, and not relaxed again. The program's second, refined self-consistent run was left out.", "structure_found_by": "Learned potentials only proposed the structures. 4 independent searches, and one more from their best, made 18,580 trials on the learned NEP89 and PET-MAD-XS, many with annealing, that varied the grains' slide and the boundary's number of atoms, and exchanged unlike atoms, at the crystal's own composition. The learned PET-MAD ranked the best, and another learned potential annealed the lowest again. r²SCAN relaxed 15 candidates, and this is the lowest that ended soundly, as the relaxation's mesh ranked them. No larger repeat was tried, and the search kept the boundary to a layer about 10 Å thick.", "tests": "These tests began from our usual meshes, which have a single layer of k-points along the normal. We tested one randomly drawn high-angle boundary in each of nine conductors, in r²SCAN. Grains about 1.7 times as thick changed the energy by at most 3%. Outside MoSi2, they changed the resistance by 4% in Cu and by under 2% in the rest. In six, 18 Å of each crystal in place of 11, and a finer sum over k-points, each changed the resistance by under 1%. MoSi2's changed by 7% with a longer slab and by 2% with a finer sum. Searches twice as long, from other seeds, changed the energy by at most 1.9% for eight boundaries in elemental metals and eight in compounds, but two of their resistances by 5 and 9%. For one boundary each in CoAl, RhAl, IrAl, NiSi and NiSi2, 22 Å of each crystal in place of 15 changed the resistance by at most 0.4%, though a crystal's potential had strayed by up to 0.5 eV. On 15 ordered grain boundaries in 11 conductors, 25 Å of each crystal in the slab changed the resistance by at most 0.5%. As a second code, SIESTA with TBtrans repeated 21 of our smaller general boundaries and faults in PBEsol, on the same structures and by the same formula. Of those, 9 had guests, and all were drawn at random. Our DFT code's whole resistance differed from SIESTA's by a median 0.9%, and by at most 19%.", "lab_check": "We found no usable measurement of the resistance of a boundary or fault in such a compound. On elemental metals' clean boundaries this method missed its lab check, as in earlier studies, since real polycrystals resisted up to several times as much. These energies haven't been compared with measurements.", "geometry": {"chosen": "At random, from the boundaries with unlike planes on the two sides that fit a small periodic cell, are turned by over 15° and lie over 10° from a symmetric one, leaving out those near Σ3 to Σ11. It stands for a general boundary, but isn't a draw from a real film's.", "lower grain": {"plane": "(5 -11 3)", "along_x": "[-1 -1 -2]"}, "upper grain": {"plane": "(-5 -9 7)", "along_x": "[-1 -1 -2]"}, "disorientation_deg": 52.2, "that_smallest_equivalent_rotation's_axis_from_the_boundary's_normal_deg": 90, "sigma": 31, "largest_strain_of_either_grain_in_the_plane_percent": 0.0, "r²SCAN_lattice_constants_A": [2.979, 2.979, 2.979]}, "doubts": ["Some of these results are doubtful; see the notes after them."], "energy_J_m2": {"r²SCAN": 1.71, "PBEsol": 1.65, "RPBE": 1.44}, "resistance": {"r²SCAN": {"specific_resistance_fOhm_m2": 4.83, "conductance_per_fOhm_m2": 0.1393, "perfect_crystal's_ballistic_conductance_per_fOhm_m2": {"lower grain": 0.433, "upper grain": 0.42}, "percent_of_channels_reflected": {"lower grain": 67.8, "upper grain": 66.8}, "percent_that_must_reflect_for_want_of_a_channel_at_the_same_wavevector_of_this_cell": {"lower grain": 8.0, "upper grain": 5.0}, "change_in_the_resistance_on_every_other_k_point_percent": -0.2}, "PBEsol": {"specific_resistance_fOhm_m2": 4.59, "conductance_per_fOhm_m2": 0.1453, "perfect_crystal's_ballistic_conductance_per_fOhm_m2": {"lower grain": 0.444, "upper grain": 0.429}, "percent_of_channels_reflected": {"lower grain": 67.2, "upper grain": 66.1}, "percent_that_must_reflect_for_want_of_a_channel_at_the_same_wavevector_of_this_cell": {"lower grain": 9.0, "upper grain": 6.0}, "change_in_the_resistance_on_every_other_k_point_percent": -0.2}, "LAK": {"specific_resistance_fOhm_m2": 5.24, "conductance_per_fOhm_m2": 0.1306, "perfect_crystal's_ballistic_conductance_per_fOhm_m2": {"lower grain": 0.419, "upper grain": 0.408}, "percent_of_channels_reflected": {"lower grain": 68.9, "upper grain": 68.0}, "percent_that_must_reflect_for_want_of_a_channel_at_the_same_wavevector_of_this_cell": {"lower grain": 8.0, "upper grain": 6.0}, "change_in_the_resistance_on_every_other_k_point_percent": 0.4}}, "its_range_across_methods_as_percent_of_their_mean": 13.3, "resistivity_that_one_such_boundary_across_a_line_every_10_nm_would_add_uOhm_cm": {"r²SCAN": 48.3, "PBEsol": 45.9, "LAK": 52.4}, "resistance_over_that_of_a_wall_that_scatters_every_electron_at_random": {"r²SCAN": 2.1, "PBEsol": 2.0, "LAK": 2.2}, "copper_by_the_same_methods": {"of": "the same boundary", "specific_resistance_fOhm_m2": {"r²SCAN": 0.193, "PBEsol": 0.193, "LAK": 0.199}, "this_one's_over_that": {"r²SCAN": 25, "PBEsol": 24, "LAK": 26}}, "another_form_of_this_boundary": {"about": "In r²SCAN, the highest form on which one of the searches ended, as the relaxation's mesh ranked them.", "energy_J_m2": 1.72, "specific_resistance_fOhm_m2": 4.27}, "the_boundary": {"about": "In r²SCAN, against the perfect crystal with as many atoms. An atom is disturbed if its dozen or so nearest neighbours lie, as a root mean square, over 0.26 Å from their places on either side, where one of the wrong element counts as missing.", "repeat's_area_A2": 110.5, "excess_volume_A3_per_A2": 0.45, "disturbed_atoms_per_nm2": 44.4, "thickness_of_their_layer_A": 8.8, "change_in_pairs_within_2.78_A_per_nm2": {"Al–Al": 4.5, "Al–Rh": -29.0, "Rh–Rh": 3.6}, "shortest_distances_A": {"Al–Al": {"here": 2.61, "in_the_bulk": 2.98}, "Al–Rh": {"here": 2.36, "in_the_bulk": 2.58}, "Rh–Rh": {"here": 2.64, "in_the_bulk": 2.98}}, "roomiest_hole's_distance_to_its_atoms_A": {"here": 2.18, "in_the_bulk": 1.67}}, "structure": {"repeat_in_the_plane_A": [[7.2959, 0.0, 0.0], [1.216, 15.1389, 0.0]], "lower_crystal": {"fills_the_heights_below_A": -0.06, "vectors_A": [[7.2959, 0.0, 0.0], [1.216, 15.1389, 0.0], [-3.648, -5.5672, 0.2392]], "atoms_A": [["Rh", 3.648, 0.0, 0.0], ["Al", 1.216, 0.781, -0.359]]}, "atoms_between_A": [["Rh", 3.648, 0.0, 0.0], ["Al", 2.438, 4.782, 0.091], ["Rh", 1.213, 9.568, 0.261], ["Al", 7.293, 14.355, 0.369], ["Rh", 4.866, 4.007, 0.447], ["Al", 3.648, 8.79, 0.617], ["Rh", 2.434, 13.575, 0.741], ["Al", 7.304, 3.22, 0.808], ["Rh", 6.086, 8.007, 0.964], ["Al", 4.861, 12.796, 1.111], ["Rh", 2.439, 2.44, 1.172], ["Al", 1.222, 7.222, 1.321], ["Rh", 7.299, 12.006, 1.458], ["Al", 4.873, 1.654, 1.536], ["Rh", 3.657, 6.442, 1.656], ["Al", 2.443, 11.232, 1.823], ["Rh", 7.299, 0.884, 1.879], ["Al", 6.099, 5.662, 2.019], ["Rh", 4.864, 10.448, 2.176], ["Al", 2.434, 0.094, 2.295], ["Rh", 1.235, 4.873, 2.359], ["Al", 7.302, 9.659, 2.554], ["Rh", 6.088, 14.455, 2.621], ["Al", 3.675, 4.09, 2.728], ["Rh", 2.439, 8.872, 2.887], ["Al", 1.234, 13.679, 3.016], ["Rh", 6.096, 3.32, 3.051], ["Al", 4.88, 8.094, 3.247], ["Rh", 3.64, 12.896, 3.37], ["Al", 1.242, 2.517, 3.467], ["Rh", 7.327, 7.3, 3.593], ["Al", 6.087, 12.11, 3.748], ["Rh", 3.684, 1.747, 3.794], ["Al", 2.461, 6.523, 3.949], ["Rh", 1.245, 11.31, 4.077], ["Al", 6.131, 0.976, 4.191], ["Rh", 4.896, 5.756, 4.266], ["Al", 3.639, 10.517, 4.482], ["Rh", 1.248, 0.184, 4.558], ["Al", 7.338, 4.952, 4.652], ["Rh", 6.092, 9.708, 4.783], ["Al", 4.874, 14.584, 4.953], ["Rh", 2.496, 4.183, 4.965], ["Rh", 7.326, 13.782, 5.213], ["Al", 1.236, 8.969, 5.229], ["Al", 4.938, 3.382, 5.367], ["Rh", 3.666, 8.166, 5.518], ["Rh", 7.382, 2.639, 5.675], ["Al", 2.472, 13.034, 5.793], ["Rh", 4.844, 12.154, 5.901], ["Al", 6.093, 7.359, 5.915], ["Al", 2.541, 1.845, 6.102], ["Rh", 1.275, 6.577, 6.205], ["Al", 7.359, 11.394, 6.266], ["Rh", 5.115, 1.126, 6.47], ["Al", 3.728, 5.778, 6.584], ["Rh", 2.437, 10.594, 6.819], ["Rh", 6.129, 5.016, 6.871], ["Al", 0.311, 0.515, 7.122], ["Al", 4.791, 9.717, 7.195], ["Al", 1.296, 4.237, 7.248], ["Al", 5.863, 13.9, 7.309], ["Rh", 7.297, 8.925, 7.446], ["Rh", 3.8, 3.441, 7.584], ["Al", 2.438, 8.158, 7.842], ["Rh", 8.298, 13.201, 7.848], ["Rh", 4.932, 7.38, 8.212], ["Rh", 3.067, 0.767, 8.283], ["Rh", 6.088, 11.364, 8.284], ["Al", 7.358, 6.513, 8.499], ["Rh", 6.73, 2.91, 8.521], ["Al", 3.229, 13.743, 8.599], ["Rh", 2.636, 5.777, 8.816], ["Al", 1.106, 10.613, 8.979], ["Al", 5.499, 0.772, 9.002], ["Al", 1.877, 2.779, 9.335], ["Al", 5.209, 4.943, 9.412], ["Rh", 5.559, 13.669, 9.662], ["Rh", 0.637, 0.518, 9.795], ["Rh", 3.213, 9.352, 9.906], ["Al", 4.302, 11.513, 9.926], ["Al", 5.909, 9.03, 9.952], ["Rh", 4.298, 2.671, 10.242], ["Al", 8.016, 13.459, 10.3], ["Al", 1.816, 7.276, 10.461], ["Rh", 0.541, 4.845, 10.553], ["Al", 3.095, 0.46, 10.73], ["Rh", 6.784, 11.371, 10.825], ["Al", 6.739, 2.541, 10.988], ["Rh", 4.303, 6.918, 11.045], ["Rh", 3.116, 13.383, 11.185], ["Al", 3.03, 4.673, 11.28], ["Al", 1.945, 11.151, 11.479], ["Rh", 5.549, 0.293, 11.569], ["Rh", 7.927, 8.98, 11.71], ["Al", 6.68, 6.735, 11.823], ["Rh", 1.855, 2.36, 11.891], ["Al", 5.56, 13.208, 12.066], ["Rh", 5.479, 4.448, 12.249], ["Al", 0.667, 0.13, 12.351], ["Rh", 4.317, 10.993, 12.36], ["Al", 3.12, 8.761, 12.423], ["Al", 4.309, 2.202, 12.721], ["Rh", 1.835, 6.488, 12.796], ["Rh", 8.007, 13.036, 12.843], ["Al", 0.613, 4.262, 13.07], ["Al", 6.756, 10.786, 13.176], ["Rh", 4.325, 15.098, 13.256], ["Rh", 5.519, 8.568, 13.317], ["Al", 4.295, 6.322, 13.516], ["Rh", 6.743, 2.012, 13.588], ["Al", 3.133, 12.833, 13.649], ["Rh", 3.06, 4.064, 13.953], ["Rh", 1.896, 10.609, 13.974], ["Al", 6.773, 14.901, 14.072], ["Al", 7.942, 8.369, 14.129], ["Rh", 6.717, 6.107, 14.414], ["Al", 1.875, 1.828, 14.435], ["Rh", 5.557, 12.667, 14.514], ["Al", 5.502, 3.886, 14.774], ["Al", 4.326, 10.408, 14.806], ["Rh", 1.908, 14.721, 14.908], ["Rh", 3.085, 8.166, 14.945], ["Rh", 4.315, 1.632, 15.282], ["Al", 8.0, 12.476, 15.296]], "upper_crystal": {"fills_the_heights_above_A": 15.342, "vectors_A": [[-7.2959, 0.0, 0.0], [-1.216, -15.1389, 0.0], [1.216, -6.5439, 0.2392]], "atoms_A": [["Rh", 4.315, 1.632, 15.282], ["Al", 1.883, 1.827, 14.444]]}}, "notes_on_the_results": {"doubts": ["Atoms in the middle between the two boundaries lie up to 0.2 Å from the crystal's sites, so the junction is strained where it meets the perfect crystals, and a longer cell may give other values.", "In r²SCAN another form, within 0.01 J/m² of this one, resists 12% less.", "In r²SCAN, PBEsol and LAK: a crystal's potential in the slab strays from its bulk's by over 0.15 eV somewhere, so the slab may be too short."]}, "run_times": ["r²SCAN relaxation of the bulk, in our DFT code (2 atoms): 7 s on 16 vCPUs (AMD EPYC).", "search for the boundary's low forms, on the learned potentials NEP89, PET-MAD-XS and PET-MAD, 5 runs: 6,222 to 6,292 s each on 32 vCPUs (AMD EPYC, Intel Xeon).", "anneals by molecular dynamics, and relaxations with a learned potential, and not DFT, 3 runs (248 to 268 atoms): 554 to 641 s each on one shared H100.", "r²SCAN relaxation of a form of the boundary, in our DFT code, 14 runs (248 to 268 atoms): 155 to 609 s each on 16 vCPUs (AMD EPYC, AMD EPYC 9755, Intel Xeon).", "r²SCAN single points of the grains' perfect crystals, in our DFT code (2 atoms): 32 s on 16 vCPUs (Intel Xeon).", "r²SCAN relaxation of a form of the boundary, in our DFT code (268 atoms): 13 s on one H100.", "r²SCAN single point of the bicrystal, in our DFT code, 2 runs (248 to 260 atoms): 65 to 73 s each on one H100.", "r²SCAN single points of the grains' perfect crystals, in our DFT code (2 atoms): 29 s on one H100.", "PBEsol relaxation of the bulk, in our DFT code (2 atoms): 8 s on one H200.", "PBEsol single point of the bicrystal, in our DFT code (248 atoms): 49 s on one H100.", "PBEsol single points of the grains' perfect crystals, in our DFT code (2 atoms): 17 s on one H100.", "RPBE relaxation of the bulk, in our DFT code (2 atoms): 7 s on one H200.", "RPBE single point of the bicrystal, in our DFT code (248 atoms): 41 s on one H100.", "RPBE single points of the grains' perfect crystals, in our DFT code (2 atoms): 14 s on one H100.", "r²SCAN transmission in our DFT code, 2 runs (375 to 381 atoms): 196 to 221 s each on one H100.", "PBEsol transmission in our DFT code (375 atoms): 176 s on one H100.", "LAK transmission in our DFT code (375 atoms): 243 s on one H100."]}